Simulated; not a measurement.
{"formula": "CaSiO3", "space_group": "P-1", "property": "point defect", "of": {"defect": "F on O's site", "site": ["O", "2i", 0.4537, 0.6899, 0.8648]}, "method": {"name": "r²SCAN supercell at one k-point, searched from several starting structures in PBEsol, corrected for its size, and set against HSE06's band edges, with the energies of the states that are stable or nearly so from a larger supercell of 180 atoms", "program": "VASP 6.6.1, with our DFT code for the band edges and the permittivity, and pydefect 0.10.1 for the correction", "known_error": "Twenty donors' levels were 0.15 eV from measured ones on average, but the seven deeper than 0.1 eV were 0.4 off and the worst 1.4; formation energies were 0.5 eV off for Schottky and Frenkel pairs, nearly all in halides, and a like calculation of neutral oxygen vacancies was 0.8 eV off; those tests had no larger supercell."}, "notes": ["Only the nearest neighbours are listed, so longer bonds may be left out. An element's sites are numbered in the order in which the structure lists them. HSE06 often makes so wide a gap too narrow, by a few tenths of an eV or, in the widest, by over 2 eV, so levels may lie further from one edge or both than is given, and one just inside the true gap may be missed. The edges' error also passes into the formation energies of charged states, and of those with a shallow or localised carrier.", "The remaining notes are on the crystal's structure and ground state.", "A real form can lie above another if it is made at high pressure or temperature. DFT can also misrank two forms, as r²SCAN puts rutile above anatase, and hcp Co above bcc.", "The gap in r²SCAN is typically 20 to 30% too narrow, by our tests."], "values": {"host_band_gap_eV": 6.59, "stable_charges": [1, -1], "transition_levels": [{"charges": "+1/-1", "above_valence_band_eV": 4.39, "below_conduction_band_eV": 2.21}], "formation_energy_with_fermi_level_at_valence_band_top_eV": {"+1": -1.98, "0": 3.32, "-1": 6.79}, "formation_energy_with_fermi_level_in_mid_gap_eV": 1.32, "growth_for_these_energies": {"favours_the_defect": "most", "chemical_potentials_from_elements_at_0_K_eV": {"F": -5.02, "O": -4.53}, "in_equilibrium_with": ["elemental Si", "solid SiO₂ from the Materials Project", "solid Ca₄Si₂O₇F₂ from the Materials Project"]}}, "structure": {"cell": {"a": 6.654, "b": 6.696, "c": 9.274, "alpha": 69.76, "beta": 83.46, "gamma": 75.98}, "sites": [["Ca", "2i", 0.074, 0.4217, 0.3353], ["Ca", "2i", 0.2378, 0.2553, 0.0006], ["Ca", "2i", 0.4098, 0.768, 0.3525], ["Si", "2i", 0.0432, 0.0218, 0.6986], ["Si", "2i", 0.2704, 0.7737, 0.9844], ["Si", "2i", 0.3929, 0.6609, 0.7063], ["O", "2i", 0.0428, 0.7306, 0.4037], ["O", "2i", 0.1282, 0.6002, 0.0602], ["O", "2i", 0.1367, 0.0044, 0.8627], ["O", "2i", 0.1394, 0.1107, 0.2641], ["O", "2i", 0.2454, 0.9011, 0.6133], ["O", "2i", 0.2677, 0.471, 0.7432], ["O", "2i", 0.3858, 0.8434, 0.0947], ["O", "2i", 0.4124, 0.3836, 0.4058], ["O", "2i", 0.4537, 0.6899, 0.8648]], "relaxed_in": "r²SCAN", "starting_structure": "a measured one from the Crystallography Open Database"}, "ground_state": {"method": "r²SCAN", "program": "our DFT code", "energy_above_hull_meV_per_atom": 14, "magnetic_order": "none"}, "notes_on_the_results": {"notes": ["Charges from +1 to −1 were calculated, in a supercell of 90 atoms whose images lie 10.5 Å apart. There, at one mean-value k-point, away from Γ, VASP relaxed 29 defect structures with PBEsol, and then, with r²SCAN, the best at each charge that the defect held. A relaxation stops, often at its first step in the second functional, once it is predicted to gain under 4 meV more in the first or 8 meV in the second, and that gain is counted. One that runs out of steps may have up to 50 meV left. The size correction (after Kumagai and Oba) uses a static permittivity of 7.9 to 9.8 by axis. Each of three sites of O had its own search through the charges. The numbers here are for the site O9, on which the defect costs least in r²SCAN, to within 0.05 eV, at a charge of −1. Of the nine sites that O has, only three were calculated.", "Aligned by the mean electrostatic potential, HSE06's valence-band top lies 0.81 eV below r²SCAN's, and its conduction-band bottom 0.24 eV above r²SCAN's, whose gap is 5.55 eV with the supercell's settings. Unless it is said below, a deep level stays put while those edges move, so its depth changes by that edge's shift.", "With r²SCAN, VASP also relaxed the states that are stable or nearly so in a larger supercell, of 180 atoms whose images lie 13.3 Å apart, and corrected them likewise. That changed their energies by +0.01 eV at +1, −0.01 eV at 0 and −0.08 eV at −1. The results include those changes, while the structures and any other state's energy are the first cell's. Counting from the valence-band top, the first cell alone gave (+1/−1) at 4.43 eV.", "The level (+1/−1) takes more than one electron at once (negative U), and there the charge 0 lies 0.92 eV higher.", "At a charge of +1, it has 1 Si at 1.64 Å, where O had 2 Si at 1.65 to 1.68 Å (of which 1 Si is now 2.88 Å away), and lies 0.3 Å off the site, and one Si atom has moved 1.0 Å away from the defect's site. At a charge of −1, it has 2 Si at 2.04 to 2.63 Å and 2 Ca at 2.22 to 2.67 Å, where O had 2 Si at 1.65 to 1.68 Å and 1 Ca at 2.68 Å, and lies 1.6 Å off the site.", "The levels on the other sites are only for information, and are from r²SCAN's energies in the first supercell, counted from HSE06's valence-band top. On O2 it costs 1.10 eV less in mid-gap, and has (+1/−1) at 5.28 eV. On O8 it costs 0.74 eV less in mid-gap, and has (+1/0) at 4.82 eV; (0/−1) unsettled at 4.95 eV.", "F₂ and O₂ are taken as no richer than at 1000 K and 1 bar, and all else is at 0 K. With the Fermi level less than 1.98 eV above the valence-band top its energy is below zero, so it would form until it had pushed the Fermi level back.", "The remaining notes are on the crystal's structure and ground state.", "The crystal lies 14 meV per atom above another structure of this formula, a measured one (COD 9005777) in space group P-1 too but with its atoms arranged differently."]}, "run_times": {"this_property": ["Our DFT code, r²SCAN single point (30 atoms, 32 k-points): 10 s on 16 vCPUs (AMD EPYC).", "Our DFT code, HSE06 single point with band energies (30 atoms, 18 k-points, bands at 6 k-points): 2.8 min on 16 vCPUs (AMD EPYC).", "Our DFT code, r²SCAN single point with band energies (30 atoms, 60 k-points, bands at 4 k-points): 13 s on 16 vCPUs (AMD EPYC).", "Our DFT code, r²SCAN DFPT Γ-point phonons, permittivity and Born charges with their ground state (30 atoms, 32 k-points, further k-points of its own for the field's response): 1.9 min on 16 vCPUs (AMD EPYC).", "pydefect, finite-size charge corrections, 34 runs: 2 to 4 s each on 4 vCPUs, summing to 82 s.", "Its runs, timed or not, include those on the perfect crystal, and any on an element, but not those behind its hull of competing phases."]}}